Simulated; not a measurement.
{"formula": "Ta2MnSi3", "space_group": "P6_3/mmc", "property": "magnetic ground state among collinear orders", "method": {"name": "r²SCAN", "program": "dft", "known_error": "On metals of V to Ni other than oxides and halides in our tests, it told rightly whether a magnet has a net moment or is an antiferromagnet in 82 of 96, made strong magnets' net moments 14% too large on average, and gave moments to 13 of 22 that have no magnetic order. Its competing phases and elements may have used any of our builds. Put on one zero, their energies agreed within 0.13 meV per atom in nine of ten, but about one magnetic run in fifty ended in another state."}, "notes": ["The moments are spins alone, and a site's is that within a sphere whose radius is about 0.4 of its atom's shortest bond.", "The values with spin–orbit coupling rest on a further run, with no atom moved and the spins started along c. All the others leave it out.", "Moments that are too large can reverse the polarisation's sign, as they do in iron.", "In our tests r²SCAN made most magnetic metals' net moments too large, a few by over half. A weak moment can be several times too large, and even a large one may not be real."], "caution": "Some of these results are doubtful; see the notes after them.", "values": {"magnetic_order": "ferromagnetic", "kind_of_order_is_decided_in_this_method": false, "net_moment_μB_per_formula_unit": 1.05, "magnetisation_T": 0.15, "site_moments_μB": {"Mn": 1.11}, "spin_polarisation_at_fermi_level_percent": -14, "with_spin_orbit": {"sizes_of_spin_moments_μB": {"Mn": 1.15}, "net_spin_moment_μB_per_formula_unit": 1.11}, "without_it_on_the_same_k_points": {"sizes_of_spin_moments_μB": {"Mn": 1.15}, "net_spin_moment_μB_per_formula_unit": 1.12}, "list_of_orders": [{"order": "parallel spins", "energy_meV_per_magnetic_atom": 0}, {"order": "spins opposed in half of the Mn–Mn pairs at 3.79 Å and none at 4.92 Å", "energy_meV_per_magnetic_atom": 4.1}, {"order": "spins opposed in all of the Mn–Mn pairs at 3.79 Å and none at 4.92 Å", "energy_meV_per_magnetic_atom": 11.9}, {"order": "spins opposed in none of the Mn–Mn pairs at 3.79 Å and 1/3 at 4.92 Å", "energy_meV_per_magnetic_atom": 18.7}]}, "structure": {"cell": {"a": 4.916, "c": 7.589}, "sites": [["Ta", "4f", "1/3", "2/3", 0.0679], ["Mn", "2a", 0, 0, 0], ["Si", "6h", 0.8322, 0.6644, 0.25]], "relaxed_in": "r²SCAN", "starting_structure": "a calculated one from the Open Quantum Materials Database"}, "ground_state": {"method": "r²SCAN", "program": "dft", "energy_above_hull_meV_per_atom": 68}, "notes_on_the_results": {"notes": ["By their coarse meshes of k-points, the list's energies can be several meV off.", "The polarisation is averaged over about 0.1 eV, and is negative since it favours the minority spin.", "The magnetic order is undecided, since the lowest states are too close to rank with confidence. One of them has opposed spins and no net moment, and the values are for another.", "This is the lowest state found from 13 collinear starts. The list's distances and energies, per Mn, are from rougher runs with fewer k-points, on the structure relaxed from parallel spins. With the two compared states relaxed and with the full k-points, the best other state of short period (spins opposed in all of the pairs at 3.79 Å and none at 4.92 Å) lies 11.3 meV per Mn higher. An order that turns over less often, as with two layers up and two down, or unevenly, as with one spin in four, lies closer to parallel spins, at +4.0 meV per Mn with the full k-points, but isn't counted as the best other state. The list leaves out further states, from +27 up."]}}